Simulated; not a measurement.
{"formula": "CsClO3", "space_group": "R3m", "property": "Seebeck coefficient against doping and temperature", "of": {"carriers": "electrons"}, "method": {"name": "Boltzmann equation at a constant relaxation time, on r²SCAN's bands with spin–orbit coupling", "program": "The DFT code and BoltzTraP2 26.3.1", "known_error": "In our only tests with gaps over 1 eV in r²SCAN, on three oxides and TiCoSb, whose gaps reach 2.2 eV, it fell short of all 14 measured coefficients, typically by a third."}, "notes": ["BoltzTraP2 interpolated the bands from 118 k-points that symmetry leaves distinct, and misses further points near the edges by about 1 meV.", "Each mass is that of one parabolic band with as many electrons and the same conductivity or Seebeck coefficient.", "The values without an axis are for grains of all orientations side by side.", "While one sign of carrier conducts, the coefficient depends on how the relaxation time changes with energy, and not on its length. The second set of values has scattering in proportion to the density of states, which in doped crystals missed measurements by more, nearly always falling short, and sometimes had the wrong sign.", "Doping only moves the Fermi level in the static crystal's bands, which is crude at 10²¹ per cm³. Phonon drag and polarons are left out, and whether the crystal can be so doped or so heated isn't calculated.", "The remaining notes are on the crystal's structure and ground state.", "The gap in r²SCAN is typically 20 to 30% too narrow, by our tests."], "caution": "Some of these results are doubtful; see the notes after them.", "structure": {"cell": {"a": 6.434, "c": 8.211}, "sites": [["Cs", "3a", 0, 0, 0], ["Cl", "3a", 0, 0, 0.4644], ["O", "9b", 0.1241, 0.8759, 0.3953]], "relaxed_in": "r²SCAN", "starting_structure": "a measured one from the Crystallography Open Database"}, "values": {"net_doping_per_cm3": [1e+18, 1e+19, 1e+20, 1e+21], "seebeck_coefficient_microvolt_per_K": {"300 K": [-598, -401, -217, -77], "600 K": [-706, -508, -313, -142], "900 K": [-770, -572, -375, -193]}, "seebeck_coefficient_with_scattering_by_density_of_states_microvolt_per_K": {"300 K": [-511, -316, -146, -41], "600 K": [-627, -430, -239, -82], "900 K": [-690, -492, -297, -122]}, "seebeck_coefficient_by_axis_microvolt_per_K": {"a": {"300 K": [-597, -400, -216, -77], "600 K": [-706, -508, -313, -144], "900 K": [-772, -574, -378, -197]}, "c": {"300 K": [-599, -403, -219, -77], "600 K": [-706, -508, -313, -140], "900 K": [-766, -568, -371, -187]}}, "conductivity_over_relaxation_time_1e18_per_ohm_m_s": {"300 K": [0.017, 0.17, 1.7, 16], "600 K": [0.016, 0.16, 1.6, 15], "900 K": [0.015, 0.15, 1.5, 14]}, "conductivity_over_relaxation_time_by_axis_1e18_per_ohm_m_s": {"a": {"300 K": [0.016, 0.16, 1.6, 14], "600 K": [0.015, 0.15, 1.5, 14], "900 K": [0.014, 0.14, 1.4, 13]}, "c": {"300 K": [0.019, 0.19, 1.9, 18], "600 K": [0.018, 0.18, 1.8, 17], "900 K": [0.017, 0.17, 1.7, 16]}}, "fermi_level_above_the_conduction_band_bottom_eV": {"300 K": [-0.11, -0.05, 0.02, 0.15], "600 K": [-0.28, -0.16, -0.04, 0.13], "900 K": [-0.48, -0.3, -0.12, 0.09]}, "conductivity_mass_in_electron_masses": {"300 K": [1.7, 1.7, 1.7, 1.8], "600 K": [1.8, 1.8, 1.8, 1.9], "900 K": [1.9, 1.9, 1.9, 2.0]}, "seebeck_mass_in_electron_masses": {"300 K": [2.2, 2.3, 2.4, 2.7], "600 K": [2.6, 2.6, 2.6, 2.8], "900 K": [2.8, 2.8, 2.9, 3.0]}, "highest_power_factor_over_relaxation_time_1e10_W_per_m_K2_s": {"300 K": 10, "600 K": 30, "900 K": 51}, "doping_at_that_power_factor_per_cm3": {"300 K": 4e+20, "600 K": 1e+21, "900 K": 1e+21}, "seebeck_coefficient_at_that_power_factor_microvolt_per_K": {"300 K": -120, "600 K": -142, "900 K": -193}, "gap_of_these_bands_eV": 5.77}, "ground_state": {"method": "r²SCAN", "program": "dft", "energy_above_hull_meV_per_atom": 90, "magnetic_order": "none"}, "notes_on_the_results": {"notes": ["The bands have a gap of 5.77 eV, against a gap of 5.79 eV without spin–orbit coupling.", "Within 0.3 eV of their bottom, the conduction bands have minima at the zone-boundary point k = (0, 0, 1.5) (one valley) and at the zone-boundary point k = (0, 0, 1.5) (one valley, 0.04 eV higher). Here k is in the reciprocal axes of the conventional cell. Valleys with a barrier of under 15 meV between them count as one.", "The highest power factor is sought among the dopings of 10¹⁷ to 10²¹ per cm³ that give the coefficient the carriers' own sign, and leave the Fermi level within 0.5 eV of the gap. At 600 and 900 K it is still rising at one of those limits."]}, "run_times": {"this_property": ["r²SCAN+SOC single point with band energies (5 atoms, 108 k-points, bands at 58 k-points): 14 s on 4 vCPUs (Intel Xeon).", "r²SCAN+SOC single point with band energies (5 atoms, 108 k-points, bands at 84 k-points): 11 s on 16 vCPUs (Intel Xeon).", "BoltzTraP2, band interpolation and Boltzmann transport (5 atoms, 10 bands, 118 irreducible k-points): 6 s on 4 vCPUs (Intel Xeon).", "BoltzTraP2, band interpolation and search for valleys (5 atoms, 10 bands, 118 irreducible k-points): 3 s on 4 vCPUs (Intel Xeon).", "Together these used 4.5 vCPU-minutes."]}}